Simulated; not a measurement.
{"formula": "Ni(SeO3)2", "space_group": "P2_1/c", "property": "large polarons", "method": {"name": "r²SCAN+U (U = 2.4 eV on Ni), by Fröhlich's model and Feynman's solution of it, from the band masses, the Born charges and the vibrations at Γ", "program": "dft", "known_error": "In our tests on six simple semiconductors and halides, the electrons' coupling lay within 20% of the value that follows from measurements in five (listed by Devreese, arXiv:cond-mat/0004497) and was half of it in CuCl (whose measured phonon we took from memory), and holes, edges of d or f bands and compounds of Pb, Bi or Po weren't tested."}, "notes": ["Spin–orbit coupling is left out. Where an edge is made of the levels of Se, other than s levels, it can change that carrier's mass severalfold, and the other values change with the mass.", "Masses are in electron masses, at the polar phonons' energy from each band edge, and α is the Fröhlich coupling. The model leaves out short-range forces, which can trap a carrier whatever its α.", "Here k is in the reciprocal vectors of the cell that is given.", "The remaining notes are on the crystal's structure and ground state.", "In a compound of low-spin Fe, Co or Ni without moments, the gap in r²SCAN+U can be too wide as well as too narrow."], "caution": "Some of these results are doubtful; see the notes after them.", "values": {"electron_frohlich_coupling": null, "electron_polaron_binding_meV": null, "electron_polaron_mass_m_e": null, "hole_frohlich_coupling": 1.51, "hole_polaron_binding_meV": 105, "hole_polaron_mass_m_e": 4.1, "mean_longitudinal_polar_phonon_meV": 68}, "structure": {"cell": {"a": 4.991, "b": 6.59, "c": 8.64, "beta": 124.47}, "sites": [["Ni", "2a", 0, 0, 0], ["Se", "4e", 0.3153, 0.1722, 0.8003], ["O", "4e", 0.1952, 0.0774, 0.2492], ["O", "4e", 0.2761, 0.7251, 0.5799], ["O", "4e", 0.3035, 0.1618, 0.9977]], "relaxed_in": "r²SCAN+U (U = 2.4 eV on Ni)", "starting_structure": "a guess, made by putting other elements into another crystal's structure, and relaxing or resizing it with learned potentials"}, "ground_state": {"method": "r²SCAN+U", "program": "dft", "energy_above_hull_meV_per_atom": 117, "magnetic_order": "none"}, "notes_on_the_results": {"notes": ["ε∞ is 6.22 and ε₀ is 10.2, and 1/ε∞ − 1/ε₀, as a mean over directions, is 0.0623. The longitudinal polar modes that screen most lie between 32 and 93 meV.", "Electrons, at the zone-boundary point k = (0.5, 0.5, −0.5): the conductivity mass is 1.7, and α uses ⟨√m⟩² = 1.8, over 2 bands. Summed over the polar modes, α is 1.23, and with a mean phonon of 68 meV the length √(ħ/2mω) is 5.5 Å. That is only a few atomic spacings, so the model's values are rough. The polaron is bound by 84.7 meV, and its mass is 2.2. With the band's anisotropy, the coupling adds to the polaron's mass, to first order, as α = 1.37 would in a round band. By direction and band, the masses run from about 0.78 to 9.6 or more, so one mass stands for them only roughly. The band is no ellipsoid, and by a rough estimate its warping could change the polaron's mass by a tenth to a fifth. None of these numbers for the electrons counts as a value, since in r²SCAN+U another valley at Γ, or a flat stretch of the band, lies within 0.05 eV of their edge, and the model leaves that out.", "Holes, at the zone-boundary point k = (0, 0.5, 0): the conductivity mass is 3.0, and α uses ⟨√m⟩² = 2.8, over 2 bands. Summed over the polar modes, α is 1.51, and with a mean phonon of 68 meV the length √(ħ/2mω) is 4.5 Å. The polaron is bound by 105 meV, and its mass is 4.1. The bands' mixing, which is left out, would make the polaron heavier. By direction and band, the masses run from about 1.3 to 5.2 or more, so one mass stands for them only roughly. So heavy a carrier, with so short a length, may really be a small polaron, which this model doesn't describe.", "Each band within 0.12 eV of an edge is calculated out to 0.4 Å⁻¹ from it, and interpolated smoothly between the calculated directions. The conductivity mass is from the carriers' mean squared speed in those bands, by Boltzmann's weights. Their kT is set to two fifths of the phonons' energy, so that a parabolic band's current would be carried at that energy.", "For the coupling and the range of masses, a band is taken as a parabola in each direction, which understates α and the polaron's mass where it flattens further out. Where it doesn't reach the phonons' energy, the parabola is fitted where it comes nearest to that, and is rough. In the coupling, a split-off band counts by its Boltzmann factor at 300 K, or is left out if it's over 0.04 eV away and flat in some direction. A polaron's mass is the conductivity mass times the factor that Feynman's whole solution gives for the ellipsoid that best fits its band.", "With so narrow a calculated gap, ε∞ and a light band's mass can be far off, and the polarons' values with them."]}, "run_times": {"this_property": ["r²SCAN+U DFPT Γ-point phonons, permittivity and Born charges with their ground state (18 atoms, 60 k-points, further k-points of its own for the field's response): 68 s on 16 vCPUs (AMD EPYC).", "r²SCAN+U single point with band energies, 5 runs (18 atoms, 160 k-points): from 6 s (bands at 27 k-points) to 20 s (bands at 105 k-points) on 16 vCPUs, summing to 64 s.", "Together these used 35 vCPU-minutes."]}}